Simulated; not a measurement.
{"film": "amorphous In–Ga oxide (In:Ga = 1:5)", "defect": "an added H₂ molecule", "series": "H₂ molecules in amorphous In–Ga oxide (In:Ga = 1:5), from site to site", "method": "Plane-wave PAW DFT in our DFT code, at the one k-point (¼, ¼, ¼) and at the film's own fixed lattice. r²SCAN found the structures, with the middle of a smooth cutoff at 330 eV in the searches and then at 540 eV. HSE06, DD-PBE0 and HISS are single points at those structures, at 510 eV. DD-PBE0 has 1/ε∞ = 0.298 of exact exchange, by the film's calculated ε∞, and HISS is a double range-separated hybrid. An even number of electrons was relaxed without spin, and then tested for a lower magnetic state in r²SCAN, but in the hybrids only at saddles with a narrow gap. \"HSE06, relaxed\" is no single point, but has each structure converged again in HSE06. At each charge DFT relaxed starting structures about the site, and for a full shell that stayed there a learned potential proposed more. The lowest form at the site was taken, which needn't be the lowest in the cell. Where hops were searched, it then settled, step by step, into any lower minimum that it reaches with its electrons kept, either over less than 0.2 eV or, if that minimum is no hop away, by a way no higher than its lowest hop. Values are for the settled form unless they say otherwise. Only intact H₂ was searched, and a split pair may lie lower. Its turning is treated as a harmonic vibration, which is crude in a wide void. A formation energy has the Fermi level at the conduction edge, counts O from ½O₂ and H from ½H₂ at rest, and has Kumagai and Oba's correction for a charge's images. A level (q/q′) is the Fermi level at which those charges tie. Levels are counted from the same method's conduction edge in the perfect cell, with its atoms at rest, so a negative one is in the gap and a positive one in the band. That edge is at Γ, from a 2×2×2 mesh. Electrons that spread over more than a quarter of the atoms are the band's, and give no value. Atoms' shares and charges, lengths and harmonic wavenumbers are r²SCAN's. A free energy adds the ideal gas and three modes for each atom that comes or goes, and no other change in the film's vibrations or edges. To see whether the glass itself had relaxed, each full shell's form was undone, with any missing O put back in the best of up to 25 holes. A form one hop away wasn't, and may include such a gain. It's the end of one of the lowest few hops, and others may end lower. In, Ga and Zn count as bonded to O within 2.65, 2.35 and 2.5 Å, and to H within 2.45, 2.2 and 2.25. A bond to O is broken or made if it passes that by 0.15 Å on both sides. Coordinates are in Å from the O, the vacant site, the H or the middle of two H.", "film's_making": "The film is modelled by 8 cubic, periodic and stoichiometric cells of 180 atoms, with no surface and no hydrogen of their own. A learned potential cooled each from a melt, at 10 K/ps from 1,900 to 700 K, at no pressure. r²SCAN relaxed the cells to zero pressure, though a cube keeps a shear stress of about 1 GPa, and aged them: it put a vacancy (neutral, and +2) or a proton at each O, or a hydride beside each metal atom, relaxed, undid that and relaxed again, and kept any form that was over 0.04 eV lower with no O–O or metal–metal bond. A wider search can still find lower ones. A sputtered or ALD film isn't made so, and its structure may differ.", "known_errors": "At 34 sites r²SCAN's search was repeated with twice the effort and another seed. Of their 60 forms, 49 kept their energy within 0.05 eV. Seven came out lower, by up to 0.4 eV (about 30% of r²SCAN's gap), and four higher, by up to 0.75. Forms in five compositions were relaxed again in cells eight times as large, in r²SCAN at the lower cutoff and with no new search. Some bare vacancies then gave their electrons to the band, and fell by 0.4 to 1.5 eV (30% of r²SCAN's gap or more), so the small cell can hold forms that a film wouldn't. They were all three neutral ones whose filled level lay within 0.3 eV of the conduction edge, three of 13 from there to 0.7, and seven of nine at +1 within 0.6, but none of 13 deeper forms. With electrons kept at the defect, 39 levels moved by 0.05 eV (root mean square; 4% of that gap), and 81 formation energies by 0.06, but 20 others, in which more than five atoms move over 0.5 Å, by 0.18 (15%). At the same structures, 16 r²SCAN levels differed in VASP by 0.04 eV, and 40 formation energies by 0.07 (root mean squares; 3 and 5% of the gap). From each method's conduction edge, 29 levels lay on average 0.57 eV higher in r²SCAN than in the RPA with G₀W₀'s edge, and 0.40 higher in HSE06 (19 and 14% of G₀W₀'s gap). DD-PBE0's and HISS's differed from the RPA's by 2 and 5% of it (root mean squares), though their gaps are 17% wider.", "lab_check": "We found no measured energy of H₂ in such a film, so that is unchecked. In crystalline ZnO, r²SCAN's harmonic H–H stretch was 1.4% under the one that measured lines imply.", "cell": {"atoms": "In12 Ga60 O108", "side_Å": 12.98, "film's_density_g/cm³": 5.5}, "site": "cell 2, site 86, an O that was chosen beside its cell's widest void", "cell's_gap_eV": {"r²SCAN": 2.07, "HSE06": 3.18, "DD-PBE0": 4.38, "HISS": 4.22, "HSE06, relaxed": 3.21}, "charges": [{"charge": "0", "starting_structures": "33, of which 6 went to another place or bonding", "hydrogen_is": "H₂", "hydrogen": [{"nearest_O_Å": 2.191, "other_H_Å": 0.743, "Bader_charge_e": 0.02}, {"nearest_O_Å": 2.542, "other_H_Å": 0.743, "Bader_charge_e": -0.03}], "from_the_chosen_site_Å": 2.51, "film's_change": {"furthest_move": "O by 0.19 Å"}, "atoms_within_3.5_Å_xyz": "H -0.37 -0.01 0.05; H 0.37 0.01 -0.05; O -2.42 -0.49 -0.57; O 0.85 2.52 0.49; O 1.51 -2.02 0.97; O 1.10 -0.43 -2.47; Ga -0.61 2.80 -0.56; O -1.31 -2.30 1.32; O -2.11 2.32 0.36; Ga 1.15 1.85 2.33; Ga 2.61 -0.71 1.69; Ga -2.26 -2.27 -0.31; O 1.10 0.11 3.02; O -0.36 2.19 -2.35; Ga -0.37 0.49 -3.19; O 2.77 1.07 1.35; Ga 2.58 2.19 -0.09; Ga 0.30 -2.67 2.12; Ga -3.36 0.56 0.69", "H's_wavenumbers_cm⁻¹": [4383, 502, 438, 306, 267, 241], "formation_energy_eV": {"r²SCAN": 0.17, "HSE06": 0.26, "DD-PBE0": 0.24, "HISS": 0.18, "HSE06, relaxed": 0.26}, "a_lower_form_one_hop_away": {"hop": "from H₂ to one H on metal and a hydroxyl", "barrier_in_r²SCAN_eV": 0.58, "formation_energy_eV": {"r²SCAN": 0.1, "HSE06": 0.16, "DD-PBE0": 0.13, "HISS": 0.17, "HSE06, relaxed": 0.15}}, "to_add_for_a_free_energy_eV": {"for its H, against 0.05 bar of H₂": {"100 °C": 0.56, "250 °C": 0.76, "400 °C": 0.95}}}], "note_on_the_runs": "A run of rough relaxations has up to four, with the time of all and the steps of the longest.", "run_times": ["rough r²SCAN relaxations of a search, in our DFT code, 11 runs (180 to 182 atoms): 123 to 2,205 s each on 4 vCPUs (AMD EPYC, Intel Xeon).", "relaxations with a learned potential, and not DFT (182 atoms): 6 s on one shared H100.", "r²SCAN relaxation and single point, in our DFT code, 2 runs (180 to 182 atoms): 186 to 396 s each on 8 vCPUs (AMD EPYC, Intel Xeon).", "single points in HSE06, DD-PBE0, HISS, with the search for lower states, in our DFT code, 2 runs (180 to 182 atoms): 64 to 66 s each on one H100.", "HSE06 relaxation and single point, in our DFT code, 2 runs (180 to 182 atoms): 23 to 26 s each on one H100.", "r²SCAN force constants by finite differences, in our DFT code (182 atoms): 1,333 s on 8 vCPUs (Intel Xeon).", "the molecule H₂ in each method, in our DFT code (2 atoms): 52 s on one H200.", "single points in r²SCAN, HSE06, DD-PBE0, HISS, with the search for lower states, in our DFT code (180 atoms): 142 s on one H100.", "single points in HSE06, with the search for lower states, in our DFT code (180 atoms): 39 s on one H100."]}